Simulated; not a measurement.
{"formula": "MnHf3Se6", "space_group": "R-3", "property": "band gap", "method": {"name": "HSE06, without phonons or spin–orbit coupling", "program": "dft", "known_error": "In our tests HSE06 left no gap in two magnets that are measured to have one of about 1 eV or more."}, "notes": ["The calculation keeps the crystal's symmetry, so it could miss a gap that needs orbitals or charges to order, or atoms to pair.", "The remaining notes are on the crystal's structure and ground state.", "Without a U, r²SCAN can turn an insulating sulfide or selenide with moments into a metal, as r²SCAN did GaV₄S₈ in our tests, though most such metals had no gap in HSE06 either.", "r²SCAN can give a metal moments that are too large, or that the real one lacks, and can choose the wrong order."], "structure": {"cell": {"a": 6.474, "c": 18.951}, "sites": [["Mn", "3a", 0, 0, 0], ["Hf", "3b", 0, 0, 0.5], ["Hf", "6c", 0, 0, 0.1664], ["Se", "18f", -0.0007, 0.3357, 0.9179]], "relaxed_in": "r²SCAN", "starting_structure": "a guess, made by putting other elements into a known structure and scaling its cell"}, "values": {"band_gap_eV": 0.0}, "ground_state": {"method": "r²SCAN", "program": "dft", "energy_above_hull_meV_per_atom": 8, "band_gap_eV": 0.0, "band_gap_with_spin_orbit_eV": 0.0, "magnetic_order": "antiferromagnetic"}, "run_times": {"this_property": ["HSE06 single point with band energies, 2 runs (20 atoms, 40 k-points, bands at 9 k-points, spin-polarised): 5.3 to 8.8 min each on 32 vCPUs (Intel Xeon).", "PBEsol+U single point, 2 runs (20 atoms, 6 k-points, spin-polarised): 18 to 28 s each on 4 vCPUs (Intel Xeon).", "PBEsol+U search for the lowest filling of the orbitals (20 atoms, 6 k-points, spin-polarised, light settings): 30 s on 4 vCPUs (Intel Xeon).", "Together these used 7.6 vCPU-hours."]}}